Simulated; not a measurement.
{"formula": "K3(S2O7)(HSO4)", "space_group": "P2_1/c", "property": "band gap", "method": {"name": "HSE06, without phonons or spin–orbit coupling, but for the values that name the coupling", "program": "dft"}, "notes": ["Coordinates of k are in the reciprocal axes of the conventional cell."], "values": {"band_gap_eV": 7.33, "gap_type": "direct", "valence_top_at": "Γ", "conduction_bottom_at": "Γ", "least_direct_gap_eV": 7.33, "band_gap_with_spin_orbit_eV": 7.33}, "structure": {"cell": {"a": 13.286, "b": 8.186, "c": 9.677, "beta": 96.89}, "sites": [["K", "4e", 0.0608, 0.0782, 0.2684], ["K", "4e", 0.3124, 0.1149, 0.6486], ["K", "4e", 0.3305, 0.6401, 0.7904], ["H", "4e", 0.5052, 0.5896, 0.4006], ["S", "4e", 0.1019, 0.7288, 0.0111], ["S", "4e", 0.2087, 0.0289, 0.947], ["S", "4e", 0.4883, 0.2507, 0.4193], ["O", "4e", 0.0012, 0.6798, 0.9516], ["O", "4e", 0.1089, 0.5933, 0.4318], ["O", "4e", 0.1119, 0.7331, 0.6585], ["O", "4e", 0.1708, 0.1579, 0.8527], ["O", "4e", 0.1827, 0.6264, 0.971], ["O", "4e", 0.2242, 0.075, 0.093], ["O", "4e", 0.2909, 0.5643, 0.4011], ["O", "4e", 0.3922, 0.1699, 0.3759], ["O", "4e", 0.4234, 0.6482, 0.0884], ["O", "4e", 0.4863, 0.2097, 0.0791], ["O", "4e", 0.497, 0.0918, 0.8487]], "relaxed_in": "r²SCAN", "starting_structure": "a measured one from the Crystallography Open Database"}, "ground_state": {"method": "r²SCAN", "program": "dft", "energy_above_hull_meV_per_atom": 1, "band_gap_eV": 6.14, "magnetic_order": "none"}, "notes_on_the_results": {"notes": ["The valence bands are as high at the zone-boundary point k = (0.5, 0, 0), to within 0.01 eV.", "Spin–orbit coupling doesn't change the gap in r²SCAN on this structure, and so is taken not to change HSE06's."], "on_the_method": {"known_error": "In our tests on 19 crystals other than halides to which it gave over 6 eV, HSE06 missed the measured gap, mostly an edge of absorption, by 0.65 eV on average, and was usually too narrow."}}, "run_times": {"this_property": ["HSE06 single point with band energies (72 atoms, 9 k-points, bands at 7 k-points): 57 s on 32 vCPUs (AMD EPYC).", "r²SCAN+SOC single point with band energies (72 atoms, 12 k-points, with a search for the band edges over many further k-points): 76 s on 16 vCPUs (AMD EPYC).", "Together these used 51 vCPU-minutes.", "Of these, the runs added for a study of the band edges with spin–orbit coupling (methods run: r²SCAN+SOC) used 20 vCPU-minutes.", "A calculation may also rest on runs that weren't added for it."]}}